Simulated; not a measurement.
{"formula": "CeRhAs", "space_group": "P2_1/m", "property": "relaxed structure and ground state", "method": {"name": "B3LYP", "program": "dft", "in_general": "The crystal is relaxed with density functional theory in a plane-wave PAW code, using B3LYP, a hybrid functional that was fitted to molecules, with a fifth of exact exchange, with spin. DFT starts from a learned potential's guess (PET-MAD or PET-OMat) where that lies near the starting structure, and from the starting structure too where the guess goes far. A few collinear magnetic orders are tried wherever a moment survives, and the relaxation keeps the starting symmetry unless such an order lowers it. All this is at 0 K, for perfectly ordered crystals, without zero-point energy, spin–orbit coupling, a Hubbard U or long-range dispersion forces. Here r²SCAN relaxes each crystal first and searches its magnetic orders. B3LYP then relaxes it again on a coarser k-mesh, and its energy is corrected to the usual mesh by the change that r²SCAN shows between the two. In HSE06, where we tested it, that leaves an error of about 2 meV per atom in an insulator, and up to 20 in a metal. Where both functionals give a crystal no moments and a gap of over 0.15 eV, and r²SCAN shows that the coarser mesh displaces its structure, that is corrected in the same way.", "caveats": ["Elemental Ce has several states of the f electrons in B3LYP, and we haven't checked that the lowest is found. So a formation energy is less sure than usual."]}, "notes": ["Ce's 4f electrons are in the valence. Functionals often place such levels poorly, and we haven't tested B3LYP on them.", "B3LYP began from r²SCAN's result, and ran on a coarser k-mesh. Its energy is corrected to the usual mesh by the change that r²SCAN shows between the two, which in a metal leaves it uncertain by 5 to 20 meV per atom.", "Elemental Ce has several states of the f electrons in B3LYP, and we haven't checked that the lowest is found. So a formation energy is less sure than usual."], "caution": "Some of these results are doubtful; see the notes after them.", "structure": {"cell": {"a": 4.254, "b": 8.391, "c": 4.257, "beta": 118.01}, "sites": [["Ce", "2a", 0, 0, 0], ["Rh", "2e", 0.3267, 0.25, 0.6812], ["As", "2e", 0.667, 0.25, 0.3357]], "relaxed_in": "B3LYP", "starting_structure": "a measured one from the Crystallography Open Database", "before_relaxation": {"space_group": "Pnma", "cell": {"a": 7.535, "b": 4.308, "c": 7.365}, "sites": [["Ce", "4c", 0.0018, 0.25, 0.2278], ["Rh", "4c", 0.2212, 0.25, 0.5758], ["As", "4c", 0.2639, 0.25, 0.9125]]}}, "values": {"volume_Å3_per_atom": 22.36, "density_g_per_cm3": 7.87, "formation_energy_eV_per_atom": -1.308, "band_gap_eV": 0.0, "magnetic_order": "ferrimagnetic", "net_spin_moment_μB_per_formula_unit": 0.06, "largest_atomic_spin_moment_μB": 1.0}, "measured": ["The calculation began from the structure of COD 1521878 (Journal of Alloys and Compounds 313, 5, 2000)."], "notes_on_the_results": {"notes": ["Relaxed CeRhAs: space group P2_1/m, which is within 0.1 Å of space group Cmcm, 6 atoms in the primitive cell, 22.36 Å³ per atom, 7.87 g/cm³", "The crystal began in space group Pnma with 12 atoms in the primitive cell, and lost some of that symmetry.", "Neighbours: Ce has 6 Rh (2 at 3.15, 2 at 3.29 and 2 at 3.31 Å) and 6 As (2 at 3.22, 2 at 3.26 and 2 at 3.27 Å) [CeAs₆ octahedron, angles 82 to 98°]. Rh has 3 As (1 at 2.46, 1 at 2.48 and 1 at 2.50 Å) and 6 Ce (2 at 3.15, 2 at 3.29 and 2 at 3.31 Å) [RhAs₃ trigonal plane]. As has 3 Rh (1 at 2.46, 1 at 2.48 and 1 at 2.50 Å) and 6 Ce (2 at 3.22, 2 at 3.26 and 2 at 3.27 Å).", "DFT ends in this structure both from the starting structure and from a learned potential's guess. Those two relaxations were in r²SCAN, from whose result B3LYP went on.", "Formation energy: −1.308 eV per atom, from double hcp Ce (space group P6_3/mmc, ferromagnetic in the lowest state that our search found in B3LYP; B3LYP puts this form 18 meV per atom lower than fcc Ce), fcc Rh (space group Fm-3m) and grey As (space group R-3m).", "Magnetism: ferrimagnetic, with a net moment of 0.06 μB per formula unit (μ₀M = 0.011 T). Spins are opposed in all of the Ce–Ce pairs at 4.20 Å and in all at 4.26 Å. The moments within atomic spheres, whose radii are about 0.4 of each atom's shortest bond and so grow with it, are Ce ±1.00, Rh 0.03 μB. This order is the lowest that a search in r²SCAN found from 15 collinear starts. In r²SCAN itself, the best order with opposed spins lies 3.7 meV per Ce below the state without moments.", "r²SCAN had relaxed the crystal to 20.26 Å³ per atom.", "Band gap (B3LYP): none, so it is a metal. The run keeps the crystal's symmetry, so it would miss a gap that needs orbitals or charges to order."]}, "run_times": {"this_calculation": ["r²SCAN single point, 13 runs: from 40 s (12 atoms, 144 k-points, light settings) to 4.7 min (12 atoms, 144 k-points, spin-polarised, light settings) on 4 vCPUs (AMD EPYC), summing to 28 min.", "r²SCAN single point, 13 runs: from 37 s (12 atoms, 400 k-points) to 4.8 min (24 atoms, 192 k-points, spin-polarised) on 16 vCPUs (AMD EPYC), summing to 28 min.", "r²SCAN single point, 2 runs (24 atoms, spin-polarised): 17 min (180 k-points) and 24 min (72 k-points) on 32 vCPUs (Intel Xeon).", "r²SCAN relaxation, 5 runs (spin-polarised): from 3.0 min (12 atoms, 60 k-points, 11 steps) to 19 min (24 atoms, 192 k-points, 9 steps) on 16 vCPUs (AMD EPYC), summing to 40 min.", "B3LYP single point, 2 runs (24 atoms, 3×3×3 k-mesh, spin-polarised): 36 to 86 min each on 32 vCPUs (AMD EPYC).", "B3LYP single point (12 atoms, 54 k-points): 86 s on 16 vCPUs (AMD EPYC).", "PBEsol+U single point, with its SCF unconverged (24 atoms, 6 k-points, spin-polarised): 2.7 min on 4 vCPUs (AMD EPYC).", "PBEsol+U single point, 2 runs (24 atoms, 6 k-points, spin-polarised): 2.6 to 9.3 min each on 4 vCPUs (AMD EPYC).", "PBEsol+U search for the lowest filling of the orbitals (24 atoms, 6 k-points, spin-polarised, light settings): 3.3 min on 4 vCPUs (AMD EPYC).", "B3LYP relaxation, 2 runs (24 atoms, spin-polarised): 3.6 h (12 k-points, 7 steps) and 5.9 h (3×3×3 k-mesh, 9 steps) on 32 vCPUs (AMD EPYC).", "r²SCAN single point, with its SCF unconverged (24 atoms, 72 k-points, spin-polarised): 37 min on 16 vCPUs (AMD EPYC).", "Together these used 422 vCPU-hours."]}}